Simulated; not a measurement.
{"formula": "Cd2AsBr", "space_group": "I-42d", "property": "refractive index and optical absorption", "method": {"name": "r²SCAN+rVV10 by independent particles, moved to HSE06's gap, without excitons, local fields, phonons or spin–orbit coupling", "program": "dft", "known_error": "In our tests on 54 crystals with direct gaps over 1.2 eV, it missed the refractive index measured below the gap by 3% on average, while Abbe numbers were about a quarter too high, and absorption near the edge was often only half the measured."}, "notes": ["The onsets share the error of HSE06's gap. In our tests on 150 semiconductors to which it gave 1 to 4 eV, HSE06 missed the measured gap by 0.3 eV on average, and was up to about 1 eV too narrow in ionic ones."], "caution": "Some of these results are doubtful; see the notes after them.", "values": {"refractive_index_at_long_wavelengths": 2.54, "electronic_permittivity": 6.43, "refractive_index_at_589_nm": 2.8, "refractive_index_at_589_nm_by_polarisation": {"across c": 2.73, "along c": 2.93}, "birefringence_at_long_wavelengths": 0.111, "birefringence_at_589_nm": 0.207, "abbe_number": null, "onset_of_direct_absorption_at_1_per_μm_eV": 1.49, "onset_above_band_gap_eV": 0.12, "onset_of_direct_absorption_at_10_per_μm_eV": 2.59, "direct_absorption_at_589_nm_per_μm": 6.6, "efficiency_of_an_ideal_solar_cell_0.5_μm_thick_by_direct_absorption_percent": 28.8}, "structure": {"cell": {"a": 6.155, "c": 12.921}, "sites": [["Cd", "8d", 0.1991, 0.25, 0.125], ["As", "4a", 0, 0, 0], ["Br", "4b", 0, 0, 0.5]], "relaxed_in": "r²SCAN+rVV10", "starting_structure": "a calculated one from the Alexandria database"}, "ground_state": {"method": "r²SCAN+rVV10", "program": "dft", "energy_above_hull_meV_per_atom": 48, "magnetic_order": "none"}, "notes_on_the_results": {"notes": ["Every transition is moved up by 0.45 eV, which makes the least direct gap 1.45 eV, as in HSE06. The band gap in HSE06 is 1.38 eV, and without phonons nothing is absorbed between the two.", "The transition across r²SCAN+rVV10's least direct gap, at Γ, is allowed: its Kane energy 2|p|²/m is 5.77 eV, as a mean over polarisations (8.7 across c and 0.00 along c). That is summed over the 2 transitions within about 0.03 eV of the lowest. Another strong transition lies only 0.09 eV higher, and isn't counted.", "Some polarisation reaches 1 per μm at 1.47 eV, and at 1.56 eV all of them do, a spread of 0.09 eV. By axis, it is first reached at 1.47 eV across c and 1.56 eV along c.", "Up to 8 eV, the mean ε₂, smoothed by 0.1 eV, has peaks of 6.5 at 3.4 eV, 7.0 at 4.8 eV and 6.6 at 7.2 eV.", "Light of 589 nm lies above the direct gap, so the index there is the real part of a complex one, which we haven't tested and which can change fast with the wavelength. The mean index rises by 0.0376 from 656 to 486 nm, for an Abbe number of 47.7, which doesn't count, since the crystal absorbs at or near those wavelengths.", "Sunlight (AM1.5G) offers 33.8 mA/cm² above the band gap of 1.38 eV, of which a film 500 nm thick on a mirror, with no reflection at its front, absorbs 29.0 by direct transitions. With only the radiative loss of a perfect absorber with that gap, a film's efficiency would be 28.8%.", "The remaining notes are on the crystal's structure and ground state.", "At its size, the gap in r²SCAN+rVV10 is typically 20 to 40% too narrow, by our tests, and can be under half the real one."]}, "run_times": {"this_property": ["HSE06 single point with band energies (8 atoms, 75 k-points, bands at 5 k-points): 45 s on 16 vCPUs (AMD EPYC).", "r²SCAN+rVV10 single point with independent-particle optics (8 atoms, 147 k-points, 106 bands, k·p interpolation between the k-points): 1.9 min on 4 vCPUs (Intel Xeon).", "r²SCAN+rVV10 single point with independent-particle optics (8 atoms, 147 k-points, 1 k-point for the optics, 14 empty bands): 85 s on 4 vCPUs (Intel Xeon).", "Together these used 25 vCPU-minutes."]}}